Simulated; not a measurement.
{"formula": "K2WO4", "space_group": "C2/m", "property": "the formation energy and the cohesive energy", "method": {"name": "the RPA on formation and cohesion, starting from the crystal as relaxed in r²SCAN", "program": "VASP 6.6.1", "as_run": ["VASP calculated the energy by the RPA, with exact exchange, on r²SCAN's orbitals, for the structure that r²SCAN relaxed, and moved no atom."], "by_quantity": ["formation energy: RPA"], "in_general": "Exact exchange plus correlation in the random-phase approximation (RPA), on r²SCAN's orbitals, for the relaxed crystal, its elements and most free atoms, without vibrations. It takes metals and magnets. In our tests it missed 41 measured formation enthalpies by 0.05 eV per atom on average, and r²SCAN by 0.07. Twelve light insulators' cohesive energies were 0.1 to 0.4 eV per atom below the measurements in Goldzak et al. (2022). VASP gives the exchange and correlation energies. In a second check, our DFT code repeats them for the crystal and most elements, but no free atom. Our own scripts combine and extrapolate runs with several cutoffs, k-meshes, boxes and frozen cores.", "caveats": ["The error is judged from the changes with the k-mesh and from tests against a second program. It leaves out the RPA's own error.", "The RPA's orbitals, r²SCAN's and not PBEsol's, were chosen here partly because they matched measured energies and volumes slightly better, in tests that may have included this crystal."]}, "notes": ["VASP calculated the energy by the RPA, with exact exchange, on r²SCAN's orbitals, for the structure that r²SCAN relaxed, and moved no atom.", "The error is judged from the changes with the k-mesh and from tests against a second program. It leaves out the RPA's own error. The calculations went as far as 18 k-points for K₂WO₄, with reduced cutoffs on the finest mesh."], "values": {"formation_energy_by_the_RPA_in_eV_per_atom": -2.32, "cohesive_energy_by_the_RPA_in_eV_per_atom": null}, "structure": {"cell": {"a": 12.377, "b": 6.088, "c": 7.536, "beta": 115.78}, "sites": [["K", "4i", 0.0084, 0, 0.2337], ["K", "4i", 0.3448, 0, 0.2528], ["W", "4i", 0.3244, 0, 0.774], ["O", "4i", 0.1674, 0, 0.6158], ["O", "4i", 0.4125, 0, 0.6394], ["O", "8j", 0.1424, 0.2615, 0.0749]], "relaxed_in": "r²SCAN", "starting_structure": "a measured one from the Crystallography Open Database"}, "notes_on_the_results": {"notes": ["Formation energy by the RPA: −2.32 ± 0.03 eV per atom, from bcc K (space group Im-3m), bcc W (space group Im-3m) and O₂ molecules, whose energies were found beforehand. Solid K and W are as r²SCAN+rVV10 relaxed them.", "r²SCAN itself gives a formation energy of −2.372 eV per atom.", "There is no cohesive energy by the RPA, since this set-up has no energy for a free atom of K. r²SCAN itself gives a cohesive energy of 5.38 eV per atom."], "on_the_method": {"uncertainty_of_the_calculation": {"formation energy": "0.03 eV per atom"}}}, "run_times": {"this_calculation": ["Choice of k-meshes: 2 s on 4 vCPUs (AMD EPYC).", "VASP, r²SCAN ground state, 4 runs (14 atoms): from 43 s (4 k-points) to 5.8 min (6×6×6 k-mesh) on 16 vCPUs, summing to 8.4 min.", "VASP, RPA@r²SCAN total energy with its ground state (14 atoms, 4 k-points, 540 eV cutoff, all bands, 360 eV response cutoff): 85 min on 32 vCPUs (AMD EPYC).", "VASP, RPA@r²SCAN total energy at reduced cutoffs with its ground state (14 atoms, 4 k-points, 400 eV cutoff, bands to 220 eV, 150 eV response cutoff): 7.1 min on 16 vCPUs (Intel Xeon).", "VASP, RPA@r²SCAN total energy at reduced cutoffs with its ground state, 2 runs (14 atoms, 400 eV cutoff, bands to 220 eV, 150 eV response cutoff): 13 min (2×2×2 k-mesh) and 19 min (18 k-points) on 32 vCPUs (AMD EPYC).", "Together these used 67 vCPU-hours."]}}